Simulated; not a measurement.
{"series": "Guests making the same hops into vacancies of amorphous TaC: hop 2, between sites of Ta", "what_changes": "the guest", "about": "These values are gathered from the members' own records, and the series may have further members that aren't given here. A pair of members is compared in the methods that have both. The methods disagree on it if two put it in opposite orders, each by more than any stated margin, and it's otherwise too close to tell if one is within that margin. Signs are counted likewise. A percentage is null where the mean size is within the margin. Agreement between methods doesn't show that they're right.", "quantities": [{"quantity": "the energy of putting the guest on that site, against both elements, in eV", "methods_and_checks": ["Plane-wave PAW DFT, on paths that a learned potential proposed, in cells of 100 to 120 atoms that learned potentials quenched. The other methods are single points on them, and PBEsol's and RPBE's are scaled to their own volumes. This sort of host hasn't been checked. In metallic glasses, changes between guests in the main method's mean activation over the host's own atom missed those in measured activation energies of diffusion by 105% of their size. Sites differ, and one guest's barriers in one host scatter by a median 60% of their mean."], "members": [{"member": "Li", "r²SCAN": 1.05, "PBEsol": 1.4, "RPBE": 1.06}, {"member": "Be", "r²SCAN": 1.61, "PBEsol": 1.67, "RPBE": 1.5}, {"member": "B", "note": "With no vacancy beside it, the guest slid 1.1 Å off the site.", "r²SCAN": 2.37, "PBEsol": 2.4, "RPBE": 2.2}, {"member": "Na", "r²SCAN": 2.28, "PBEsol": 2.79, "RPBE": 2.48}, {"member": "Mg", "r²SCAN": 1.19, "PBEsol": 1.48, "RPBE": 1.26}, {"member": "Al", "r²SCAN": 1.38, "PBEsol": 1.5, "RPBE": 1.38}, {"member": "Si", "r²SCAN": 2.35, "PBEsol": 2.12, "RPBE": 2.22}, {"member": "P", "r²SCAN": 3.53, "PBEsol": 3.44, "RPBE": 3.33}, {"member": "K", "r²SCAN": 4.61, "PBEsol": 4.9, "RPBE": 4.89}, {"member": "Ti", "r²SCAN": -0.77, "PBEsol": -0.67, "RPBE": -0.66}, {"member": "V", "r²SCAN": 0.08, "PBEsol": 0.14, "RPBE": 0.09}, {"member": "Cr"}, {"member": "Mn"}, {"member": "Fe"}, {"member": "Co"}, {"member": "Ni"}, {"member": "Cu", "r²SCAN": 2.4, "PBEsol": 2.53, "RPBE": 2.33}, {"member": "Zn", "r²SCAN": 2.43, "PBEsol": 2.61, "RPBE": 2.44}, {"member": "Ga", "r²SCAN": 2.79, "PBEsol": 2.82, "RPBE": 2.75}, {"member": "Ge", "r²SCAN": 3.96, "PBEsol": 3.71, "RPBE": 3.68}, {"member": "Y", "r²SCAN": 0.1, "PBEsol": 0.23, "RPBE": 0.22}, {"member": "Zr", "r²SCAN": -0.64, "PBEsol": -0.55, "RPBE": -0.55}, {"member": "Nb", "r²SCAN": -0.05, "PBEsol": -0.04, "RPBE": -0.06}, {"member": "Mo", "r²SCAN": 0.75, "PBEsol": 0.68, "RPBE": 0.67}, {"member": "Ru", "r²SCAN": 1.51, "PBEsol": 1.56, "RPBE": 1.43}, {"member": "Rh", "r²SCAN": 1.55, "PBEsol": 1.63, "RPBE": 1.47}, {"member": "Pd", "r²SCAN": 2.04, "PBEsol": 2.13, "RPBE": 1.96}, {"member": "Ag", "r²SCAN": 3.31, "PBEsol": 3.39, "RPBE": 3.24}, {"member": "In", "r²SCAN": 3.65, "PBEsol": 3.8, "RPBE": 3.77}, {"member": "Sn", "r²SCAN": 4.37, "PBEsol": 4.31, "RPBE": 4.25}, {"member": "Sb", "r²SCAN": 5.27, "PBEsol": 4.99, "RPBE": 4.93}, {"member": "La", "r²SCAN": 1.98, "PBEsol": 2.04, "RPBE": 1.92}, {"member": "Hf", "r²SCAN": -0.61, "PBEsol": -0.52, "RPBE": -0.48}, {"member": "W", "r²SCAN": 1.07, "PBEsol": 0.94, "RPBE": 0.95}, {"member": "Re", "r²SCAN": 1.4, "PBEsol": 1.37, "RPBE": 1.33}, {"member": "Ir", "r²SCAN": 1.97, "PBEsol": 2.0, "RPBE": 1.86}, {"member": "Pt", "r²SCAN": 2.22, "PBEsol": 2.32, "RPBE": 2.13}, {"member": "Au", "r²SCAN": 3.47, "PBEsol": 3.47, "RPBE": 3.33}, {"member": "Bi", "r²SCAN": 6.0, "PBEsol": 5.72, "RPBE": 5.63}]}, {"quantity": "the guest's binding to the vacancy, positive where they attract, in eV", "methods_and_checks": ["Plane-wave PAW DFT, on paths that a learned potential proposed, in cells of 100 to 120 atoms that learned potentials quenched. The other methods are single points on them, and PBEsol's and RPBE's are scaled to their own volumes. This sort of host hasn't been checked. In metallic glasses, changes between guests in the main method's mean activation over the host's own atom missed those in measured activation energies of diffusion by 105% of their size. Sites differ, and one guest's barriers in one host scatter by a median 60% of their mean."], "members": [{"member": "Li", "r²SCAN": -0.65, "PBEsol": -0.65, "RPBE": -0.58}, {"member": "Be", "note": "Its record lists a doubt.", "r²SCAN": -0.82, "PBEsol": -1.0, "RPBE": -0.82}, {"member": "B", "note": "Its record lists a doubt.", "r²SCAN": -0.52, "PBEsol": -0.61, "RPBE": -0.52}, {"member": "Na", "note": "Its record lists a doubt.", "r²SCAN": -0.43, "PBEsol": -0.4, "RPBE": -0.34}, {"member": "Mg", "r²SCAN": -0.37, "PBEsol": -0.34, "RPBE": -0.32}, {"member": "Al", "note": "Its record lists a doubt.", "r²SCAN": -0.44, "PBEsol": -0.41, "RPBE": -0.4}, {"member": "Si", "note": "The guest's places with and without the vacancy are 1.0 Å apart, so the difference between two sites might count as binding."}, {"member": "P", "r²SCAN": 0.01, "PBEsol": 0.04, "RPBE": -0.05}, {"member": "K", "note": "The pair falls from its start with hardly any barrier, so that is no resting place."}, {"member": "Ti", "r²SCAN": -0.23, "PBEsol": -0.25, "RPBE": -0.22}, {"member": "V", "r²SCAN": -0.39, "PBEsol": -0.41, "RPBE": -0.38}, {"member": "Cr"}, {"member": "Mn"}, {"member": "Fe"}, {"member": "Co"}, {"member": "Ni"}, {"member": "Cu", "note": "The guest's places with and without the vacancy are 2.4 Å apart, so the difference between two sites would count as binding."}, {"member": "Zn", "note": "The guest's places with and without the vacancy are 2.4 Å apart, so the difference between two sites would count as binding."}, {"member": "Ga", "note": "The guest's places with and without the vacancy are 2.4 Å apart, so the difference between two sites would count as binding."}, {"member": "Ge", "note": "Its record lists a doubt.", "r²SCAN": -0.25, "PBEsol": -0.3, "RPBE": -0.25}, {"member": "Y", "note": "Its record lists a doubt.", "r²SCAN": 0.02, "PBEsol": 0.05, "RPBE": 0.07}, {"member": "Zr", "r²SCAN": 0.05, "PBEsol": 0.05, "RPBE": 0.06}, {"member": "Nb", "r²SCAN": -0.06, "PBEsol": -0.07, "RPBE": -0.07}, {"member": "Mo", "r²SCAN": -0.32, "PBEsol": -0.29, "RPBE": -0.29}, {"member": "Ru", "note": "Its record lists a doubt.", "r²SCAN": -0.34, "PBEsol": -0.31, "RPBE": -0.3}, {"member": "Rh", "note": "Its record lists a doubt.", "r²SCAN": -0.43, "PBEsol": -0.36, "RPBE": -0.37}, {"member": "Pd", "note": "The guest's places with and without the vacancy are 2.3 Å apart, so the difference between two sites would count as binding."}, {"member": "Ag", "note": "Its record lists a doubt.", "r²SCAN": -0.36, "PBEsol": -0.35, "RPBE": -0.29}, {"member": "In", "note": "Its record lists a doubt.", "r²SCAN": -0.01, "PBEsol": 0.0, "RPBE": 0.02}, {"member": "Sn", "note": "Its record lists a doubt.", "r²SCAN": 0.08, "PBEsol": 0.05, "RPBE": 0.08}, {"member": "Sb", "note": "Its record lists a doubt.", "r²SCAN": 0.17, "PBEsol": 0.17, "RPBE": 0.18}, {"member": "La", "note": "The pair falls from its start with hardly any barrier, so that is no resting place."}, {"member": "Hf", "r²SCAN": 0.07, "PBEsol": 0.06, "RPBE": 0.08}, {"member": "W", "r²SCAN": -0.2, "PBEsol": -0.19, "RPBE": -0.19}, {"member": "Re", "r²SCAN": -0.32, "PBEsol": -0.25, "RPBE": -0.27}, {"member": "Ir", "note": "Its record lists a doubt.", "r²SCAN": -0.29, "PBEsol": -0.23, "RPBE": -0.25}, {"member": "Pt", "note": "Its record lists a doubt.", "r²SCAN": -0.47, "PBEsol": -0.35, "RPBE": -0.39}, {"member": "Au", "note": "The guest's places with and without the vacancy are 2.2 Å apart, so the difference between two sites would count as binding."}, {"member": "Bi", "note": "Its record lists a doubt.", "r²SCAN": 0.38, "PBEsol": 0.42, "RPBE": 0.42}]}, {"quantity": "the hop's barrier, in eV", "methods_and_checks": ["Plane-wave PAW DFT, on paths that a learned potential proposed, in cells of 100 to 120 atoms that learned potentials quenched. The other methods are single points on them, and PBEsol's and RPBE's are scaled to their own volumes. This sort of host hasn't been checked. In metallic glasses, changes between guests in the main method's mean activation over the host's own atom missed those in measured activation energies of diffusion by 105% of their size. Sites differ, and one guest's barriers in one host scatter by a median 60% of their mean."], "members": [{"member": "Li", "r²SCAN": 0.3, "PBEsol": 0.28, "RPBE": 0.27}, {"member": "Be", "note": "Its record lists a doubt.", "r²SCAN": 0.14, "PBEsol": 0.12, "RPBE": 0.13}, {"member": "B", "note": "Its record lists a doubt.", "r²SCAN": 0.35, "PBEsol": 0.41, "RPBE": 0.36}, {"member": "Na", "note": "Its record lists a doubt.", "r²SCAN": 0.88, "RPBE": 0.79}, {"member": "Mg", "r²SCAN": 1.37, "PBEsol": 1.58, "RPBE": 1.37}, {"member": "Al", "note": "Its record lists a doubt.", "r²SCAN": 0.38, "PBEsol": 0.38, "RPBE": 0.37}, {"member": "Si", "note": "The guest hardly rests at its start, as its path rises by under 0.05 eV, on the band or in the single points."}, {"member": "P", "r²SCAN": 0.26, "PBEsol": 0.3, "RPBE": 0.31}, {"member": "K", "note": "The guest hardly rests at its start, as its path rises by under 0.05 eV, on the band or in the single points."}, {"member": "Ti", "r²SCAN": 1.2, "PBEsol": 1.19, "RPBE": 1.12}, {"member": "V", "r²SCAN": 1.12, "PBEsol": 1.24, "RPBE": 1.14}, {"member": "Cr"}, {"member": "Mn"}, {"member": "Fe"}, {"member": "Co"}, {"member": "Ni"}, {"member": "Cu", "note": "Its record lists a doubt.", "r²SCAN": 1.05, "PBEsol": 1.14, "RPBE": 1.02}, {"member": "Zn", "note": "Its record lists a doubt.", "r²SCAN": 1.08, "PBEsol": 1.19, "RPBE": 1.05}, {"member": "Ga", "note": "Its record lists a doubt.", "r²SCAN": 1.02, "PBEsol": 1.1, "RPBE": 0.98}, {"member": "Ge", "note": "Its record lists a doubt.", "r²SCAN": 0.08, "PBEsol": 0.15, "RPBE": 0.16}, {"member": "Y", "note": "Its record lists a doubt.", "r²SCAN": 0.19, "PBEsol": 0.17, "RPBE": 0.23}, {"member": "Zr", "r²SCAN": 1.02, "PBEsol": 1.05, "RPBE": 1.0}, {"member": "Nb", "r²SCAN": 1.3, "PBEsol": 1.32, "RPBE": 1.27}, {"member": "Mo", "r²SCAN": 1.36, "PBEsol": 1.36, "RPBE": 1.29}, {"member": "Ru", "note": "Its record lists a doubt.", "r²SCAN": 1.15, "PBEsol": 1.15, "RPBE": 1.08}, {"member": "Rh", "note": "Its record lists a doubt.", "r²SCAN": 0.82, "PBEsol": 0.9, "RPBE": 0.78}, {"member": "Pd", "note": "Its record lists a doubt.", "r²SCAN": 0.93, "PBEsol": 0.93, "RPBE": 0.81}, {"member": "Ag", "note": "Its record lists a doubt.", "PBEsol": 0.81, "RPBE": 0.75}, {"member": "In", "note": "Its record lists a doubt.", "r²SCAN": 0.95, "PBEsol": 0.93, "RPBE": 0.83}, {"member": "Sn", "note": "Its record lists a doubt.", "r²SCAN": 0.84, "PBEsol": 0.93, "RPBE": 0.88}, {"member": "Sb", "note": "Its record lists a doubt.", "r²SCAN": 0.86, "PBEsol": 0.99, "RPBE": 0.96}, {"member": "La", "note": "The guest hardly rests at its start, as its path rises by under 0.05 eV, on the band or in the single points."}, {"member": "Hf", "r²SCAN": 1.28, "PBEsol": 1.29, "RPBE": 1.22}, {"member": "Ta", "r²SCAN": 1.48, "PBEsol": 1.48, "RPBE": 1.42}, {"member": "W", "r²SCAN": 1.55, "PBEsol": 1.52, "RPBE": 1.46}, {"member": "Re", "r²SCAN": 1.4, "PBEsol": 1.42, "RPBE": 1.35}, {"member": "Ir", "note": "Its record lists a doubt.", "r²SCAN": 1.0, "PBEsol": 1.07, "RPBE": 0.94}, {"member": "Pt", "note": "Its record lists a doubt.", "r²SCAN": 0.28, "PBEsol": 0.38, "RPBE": 0.29}, {"member": "Au", "note": "Its record lists a doubt.", "r²SCAN": 0.79, "PBEsol": 0.82, "RPBE": 0.69}, {"member": "Bi", "note": "Its record lists a doubt.", "r²SCAN": 0.19, "PBEsol": -0.01, "RPBE": 0.11}]}, {"quantity": "the energy of forming the vacancy beside the guest and making the hop, over that for the host's own atom, in eV", "methods_and_checks": ["Plane-wave PAW DFT, on paths that a learned potential proposed, in cells of 100 to 120 atoms that learned potentials quenched. The other methods are single points on them, and PBEsol's and RPBE's are scaled to their own volumes. This sort of host hasn't been checked. In metallic glasses, changes between guests in the main method's mean activation over the host's own atom missed those in measured activation energies of diffusion by 105% of their size. Sites differ, and one guest's barriers in one host scatter by a median 60% of their mean."], "members": [{"member": "Li", "r²SCAN": -0.53, "PBEsol": -0.54, "RPBE": -0.57}, {"member": "Be", "note": "Its record lists a doubt.", "r²SCAN": -0.51, "PBEsol": -0.36, "RPBE": -0.47}, {"member": "B", "note": "Its record lists a doubt.", "r²SCAN": -0.61, "PBEsol": -0.45, "RPBE": -0.54}, {"member": "Na", "note": "Its record lists a doubt.", "r²SCAN": -0.17, "PBEsol": -0.23, "RPBE": -0.3}, {"member": "Mg", "r²SCAN": 0.27, "PBEsol": 0.44, "RPBE": 0.27}, {"member": "Al", "note": "Its record lists a doubt.", "r²SCAN": -0.65, "PBEsol": -0.68, "RPBE": -0.65}, {"member": "Si", "note": "The guest hardly rests at its start, as its path rises by under 0.05 eV, on the band or in the single points."}, {"member": "P", "r²SCAN": -1.22, "PBEsol": -1.22, "RPBE": -1.06}, {"member": "K", "note": "The guest hardly rests at its start, as its path rises by under 0.05 eV, on the band or in the single points."}, {"member": "Ti", "r²SCAN": -0.05, "PBEsol": -0.04, "RPBE": -0.08}, {"member": "V", "r²SCAN": 0.04, "PBEsol": 0.17, "RPBE": 0.1}, {"member": "Cr"}, {"member": "Mn"}, {"member": "Fe"}, {"member": "Co"}, {"member": "Ni"}, {"member": "Cu", "note": "The guest's places with and without the vacancy are 2.4 Å apart, so the difference between two sites would count as binding."}, {"member": "Zn", "note": "The guest's places with and without the vacancy are 2.4 Å apart, so the difference between two sites would count as binding."}, {"member": "Ga", "note": "The guest's places with and without the vacancy are 2.4 Å apart, so the difference between two sites would count as binding."}, {"member": "Ge", "note": "Its record lists a doubt.", "r²SCAN": -1.14, "PBEsol": -1.03, "RPBE": -1.0}, {"member": "Y", "note": "Its record lists a doubt.", "r²SCAN": -1.31, "PBEsol": -1.36, "RPBE": -1.26}, {"member": "Zr", "r²SCAN": -0.51, "PBEsol": -0.48, "RPBE": -0.48}, {"member": "Nb", "r²SCAN": -0.11, "PBEsol": -0.08, "RPBE": -0.08}, {"member": "Mo", "r²SCAN": 0.2, "PBEsol": 0.18, "RPBE": 0.16}, {"member": "Ru", "note": "Its record lists a doubt.", "r²SCAN": 0.02, "PBEsol": -0.02, "RPBE": -0.04}, {"member": "Rh", "note": "Its record lists a doubt.", "r²SCAN": -0.23, "PBEsol": -0.22, "RPBE": -0.27}, {"member": "Pd", "note": "The guest's places with and without the vacancy are 2.3 Å apart, so the difference between two sites would count as binding."}, {"member": "Ag", "note": "Its record lists a doubt.", "r²SCAN": -0.27, "PBEsol": -0.31, "RPBE": -0.38}, {"member": "In", "note": "Its record lists a doubt.", "r²SCAN": -0.51, "PBEsol": -0.54, "RPBE": -0.61}, {"member": "Sn", "note": "Its record lists a doubt.", "r²SCAN": -0.72, "PBEsol": -0.59, "RPBE": -0.62}, {"member": "Sb", "note": "Its record lists a doubt.", "r²SCAN": -0.79, "PBEsol": -0.65, "RPBE": -0.64}, {"member": "La", "note": "The guest hardly rests at its start, as its path rises by under 0.05 eV, on the band or in the single points."}, {"member": "Hf", "r²SCAN": -0.27, "PBEsol": -0.25, "RPBE": -0.28}, {"member": "W", "r²SCAN": 0.28, "PBEsol": 0.23, "RPBE": 0.23}, {"member": "Re", "r²SCAN": 0.24, "PBEsol": 0.19, "RPBE": 0.2}, {"member": "Ir", "note": "Its record lists a doubt.", "r²SCAN": -0.19, "PBEsol": -0.18, "RPBE": -0.23}, {"member": "Pt", "note": "Its record lists a doubt.", "r²SCAN": -0.73, "PBEsol": -0.75, "RPBE": -0.74}, {"member": "Au", "note": "The guest's places with and without the vacancy are 2.2 Å apart, so the difference between two sites would count as binding."}, {"member": "Bi", "note": "Its record lists a doubt.", "r²SCAN": -1.67, "PBEsol": -1.92, "RPBE": -1.73}]}]}